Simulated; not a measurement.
{"formula": "BaTe2", "space_group": "I4/mcm", "property": "doping limits", "method": {"name": "r²SCAN+rVV10 supercells of the charged native defects, at one k-point, corrected for their size, and set against HSE06's band edges", "program": "VASP 6.6.1, with our DFT code for the band edges and the permittivity, and pydefect 0.10.1 for the correction", "known_error": "Where two crystals' limits differed by 0.75 eV or more, the one with the lower value had reached the higher measured carrier density in 26 of 26 p-type pairs, mostly against three oxides, and 36 of 47 n-type ones, and in wide gaps the limits can be too hopeful by 0.7 eV or more."}, "notes": ["The limits are from vacancies of Ba and Te; the vacancy of a whole Te₂ group; interstitial Ba and Te; the antisites Ba on Te and Te on Ba. Net charges are in brackets, with any spin. The elements' usual charges are no guide here, so each is taken with its electrons paired at growing charges of both signs, up to one that is too great for it, and beyond 4 only as far as its ions' full charges lead. One that involves only Ba keeps its usual charge, though. Unpaired electrons are tried where one of those states has a level for them. A listed state needn't be the defect's stable one anywhere in the gap, and at a high charge may include carriers that the host traps beside it. A defect that rebuilds its bonds in a way that wasn't calculated may cost less, which would make a limit too hopeful. No group was calculated as an interstitial. The supercell has 48 atoms, and its images lie 13.5 Å apart. There, at one mean-value k-point, away from Γ, VASP relaxed 61 defect structures with PBEsol, and then, with r²SCAN+rVV10, each defect's best at each charge that it held. A relaxation stops, often at its first step in the second functional, once it is predicted to gain under 4 meV more in the first or 8 meV in the second, and that gain is counted. One that runs out of steps may have up to 50 meV left. The size correction (after Kumagai and Oba) uses a static permittivity of 9.6 to 11.8 by axis.", "A limit is the Fermi level at which the first of these native defects costs nothing, and says nothing of whether a dopant dissolves or is shallow.", "The remaining notes are on the crystal's structure and ground state.", "Without spin–orbit coupling, a narrow gap in r²SCAN+rVV10 of a compound of Sb, Te, Hg or Tl can be too wide as well as too narrow."], "caution": "The crystal's structure or ground state is in some doubt; see the notes after the results.", "values": {"host_band_gap_eV": 1.12, "p_type_limit_above_valence_band_eV": -1.15, "n_type_limit_below_conduction_band_eV": 0.28, "growth_for_these_limits": "the best for each doping"}, "structure": {"cell": {"a": 7.204, "c": 8.925}, "sites": [["Ba", "4a", 0, 0, 0.25], ["Te", "8h", 0.1368, 0.6368, 0]], "relaxed_in": "r²SCAN+rVV10", "starting_structure": "a calculated one from the Materials Project"}, "ground_state": {"method": "r²SCAN+rVV10", "program": "our DFT code", "energy_above_hull_meV_per_atom": 0, "magnetic_order": "none"}, "notes_on_the_results": {"notes": ["Aligned by the mean electrostatic potential, HSE06's valence-band top lies 0.22 eV below r²SCAN+rVV10's, and its conduction-band bottom 0.23 eV above r²SCAN+rVV10's, whose gap is 0.67 eV with the supercell's settings. These values leave out spin–orbit coupling, which narrows the ground state's gap by 0.05 eV. The chemical potentials are bounded by the crystal's competing phases, calculated in our DFT code with r²SCAN+rVV10 at 0 K. Any lower form of its own formula is ignored.", "p-type limit: −1.15 eV, counted from the valence-band top into the gap, and so inside the band. Only with the Fermi level there would Te on Ba (2+) cost nothing. This is in the growth that favours p-type doping most, with chemical potentials, counted from the elements at 0 K, of −4.16 eV for Ba and −0.07 eV for Te, in equilibrium with solid BaTe from the Materials Project.", "In that growth, with the Fermi level at the valence-band top, the formation energies, in the order in which the donors would pin it, are 2.30 eV for Te on Ba (2+), 2.94 eV for the Te₂ vacancy (2+), 3.07 eV for interstitial Te (2+), 1.82 eV for Te on Ba (+, spin 1/2), 3.74 eV for Ba on Te (2+), 4.07 eV for interstitial Ba (2+), 2.46 eV for interstitial Te (+, spin 1/2), 2.80 eV for the Te₂ vacancy (+, spin 1/2), 3.99 eV for Ba on Te (+, spin 1/2) and 4.27 eV for interstitial Ba (+, spin 1/2). Where a defect costs more at a greater charge, by these energies it never takes that charge with the Fermi level in the gap. Te on Ba (2+) has 8 Te at 3.06 to 3.59 Å, where Ba had 8 Te at 3.58 Å, and lies 0.3 Å off the site.", "n-type limit: 0.28 eV, counted from the conduction-band bottom into the gap. With the Fermi level there, the Ba vacancy (2−) costs nothing. By HSE06's edges that is too near the edge to tell whether n-type doping is hindered. This is in the same growth.", "In that growth, with the Fermi level at the conduction-band bottom, the formation energies, in the order in which the acceptors would pin it, are −0.56 eV for the Ba vacancy (2−), 0.34 eV for Te on Ba (2−), 0.90 eV for Te on Ba (4−), 2.20 eV for interstitial Te (4−), 1.78 eV for interstitial Te (3−, spin 1/2), 1.38 eV for interstitial Te (2−), 1.72 eV for the Te₂ vacancy (2−), 0.90 eV for Te on Ba (−, spin 1/2), 1.35 eV for interstitial Te (−, spin 1/2), 1.86 eV for the Te₂ vacancy (−, spin 1/2), 4.55 eV for Ba on Te (2−) and 4.10 eV for Ba on Te (−, spin 1/2). Where a defect costs more at a greater charge, by these energies it never takes that charge with the Fermi level in the gap. For the Te₂ vacancy (4−) and Ba on Te (4−) there is only a rough estimate from PBEsol, by which each would pin the Fermi level later. Around the Ba vacancy (2−), its 8 nearest Te (at first 3.58 Å away) move by under 0.05 Å on average.", "The Te vacancy (2+), the Te vacancy (+), the Te₂ vacancy (4+), the Te₂ vacancy (3+), interstitial Te (4+), interstitial Te (3+), Ba on Te (4+), Te on Ba (4+) and Te on Ba (3+) are left out, since each doesn't hold that charge here, and takes electrons from the valence band or from distant atoms. The Te vacancy (2−), the Te vacancy (−) and Te on Ba (3−) are left out, since each doesn't hold that charge here, and gives electrons to the conduction band or to distant atoms. Whether a defect holds a charge was tested only in PBEsol or r²SCAN, so a state that is left out might be held with the Fermi level between r²SCAN's band edge and HSE06's. The p-type limit lies beyond r²SCAN's own band edge, so such a state could pin the Fermi level sooner. A hole or an electron in a wide orbital that is made of a band's own states is taken to move with that band's edge from r²SCAN to HSE06. The formation energies above include that change, which is 0.44 eV for interstitial Te (2+), 0.22 eV for interstitial Te (+, spin 1/2) and 0.45 eV for Ba on Te (2−). Far inside a band, a charge state that wasn't calculated can form first. So may one that the defect doesn't hold at the band's edge. Such a limit can therefore be too hopeful, by up to about 1 eV.", "The remaining notes are on the crystal's structure and ground state.", "Learned potentials relaxed some other structures of this formula and put them higher, and DFT didn't calculate them, so one may still be lower."]}, "run_times": {"this_property": ["Our DFT code, r²SCAN single point, 2 runs (6 atoms): 7 s (75 k-points) and 7 s (192 k-points) on 4 vCPUs (AMD EPYC).", "Our DFT code, r²SCAN single point with band energies, 3 runs (6 atoms, 5×5×5 k-mesh): from 7 s (bands at 11 k-points) to 12 s (bands at 59 k-points) on 4 vCPUs (AMD EPYC), summing to 27 s.", "Our DFT code, HSE06 single point with band energies (6 atoms, 75 k-points, bands at 5 k-points): 80 s on 16 vCPUs (AMD EPYC).", "Our DFT code, r²SCAN DFPT Γ-point phonons, permittivity and Born charges with their ground state (6 atoms, 75 k-points, 7×7×7 k-mesh for the density and further k-points of its own for the field's response): 44 s on 16 vCPUs (AMD EPYC).", "pydefect, finite-size charge corrections, 83 runs: 2 to 3 s each on 4 vCPUs, summing to 3.1 min.", "Its runs, timed or not, include those on the perfect crystal, and any on an element, but not those behind its hull of competing phases."]}}